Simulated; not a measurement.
{"formula": "Sc3Pd12Sb", "space_group": "P4/mmm", "property": "electric field gradients and quadrupole couplings", "method": {"name": "r²SCAN", "program": "our DFT code", "known_error": "In our tests on 74 crystals, 83 quadrupole couplings of various elements lay typically 10% from the measured ones, and within 25% four times in five, though small ones can be far off."}, "notes": ["The gradients are for atoms at rest. Vzz is the tensor's principal value of largest size. A coupling is the size of eQVzz/h, for the isotope's tabulated quadrupole moment Q (Stone, IAEA, INDC(NDS)-0833, 2021). A site's number counts its element's sites in the structure's order.", "Spin–orbit coupling is left out, which can move the gradients at and beside Sb. In our tests it moved some heavy elements' by next to nothing, and Bi's in Bi₂Se₃ by over half."], "caution": "Some of these results are doubtful; see the notes after them.", "values": {"sites": {"Sc1": {"Vzz_1e21_V_per_m2": 0.24, "asymmetry": 0.0, "isotope": "45Sc", "quadrupole_coupling_size_MHz": 1.28, "highest_NQR_line_MHz": 0.275}, "Sc2": {"Vzz_1e21_V_per_m2": 0.22, "asymmetry": 0.0, "isotope": "45Sc", "quadrupole_coupling_size_MHz": 1.19, "highest_NQR_line_MHz": 0.255}, "Pd1": {"Vzz_1e21_V_per_m2": -7.82, "asymmetry": 0.0, "isotope": "105Pd", "quadrupole_coupling_size_MHz": 125, "highest_NQR_line_MHz": 37.4}, "Pd2": {"Vzz_1e21_V_per_m2": -8.55, "asymmetry": 0.0, "isotope": "105Pd", "quadrupole_coupling_size_MHz": 136, "highest_NQR_line_MHz": 40.9}, "Pd3": {"Vzz_1e21_V_per_m2": -8.3, "asymmetry": 0.0, "isotope": "105Pd", "quadrupole_coupling_size_MHz": 132, "highest_NQR_line_MHz": 39.7}, "Pd4": {"Vzz_1e21_V_per_m2": -8.58, "asymmetry": 0.11, "isotope": "105Pd", "quadrupole_coupling_size_MHz": 137, "highest_NQR_line_MHz": 41.0}, "Pd5": {"Vzz_1e21_V_per_m2": -8.58, "asymmetry": 0.03, "isotope": "105Pd", "quadrupole_coupling_size_MHz": 137, "highest_NQR_line_MHz": 41.1}, "Sb": {"Vzz_1e21_V_per_m2": 2.46, "asymmetry": 0.0, "Vzz_axis": "along c", "isotope": "121Sb", "quadrupole_coupling_size_MHz": 32.3, "highest_NQR_line_MHz": 9.69}}}, "structure": {"cell": {"a": 3.989, "c": 15.896}, "sites": [["Sc", "1a", 0, 0, 0], ["Sc", "2g", 0, 0, 0.2459], ["Pd", "1c", 0.5, 0.5, 0], ["Pd", "1d", 0.5, 0.5, 0.5], ["Pd", "2h", 0.5, 0.5, 0.2509], ["Pd", "4i", 0, 0.5, 0.1247], ["Pd", "4i", 0, 0.5, 0.3744], ["Sb", "1b", 0, 0, 0.5]], "relaxed_in": "r²SCAN", "starting_structure": "a calculated one from the Alexandria database"}, "ground_state": {"method": "r²SCAN", "program": "our DFT code", "energy_above_hull_meV_per_atom": 3, "magnetic_order": "none"}, "notes_on_the_results": {"notes": ["By Löwdin's projections, Sb's p orbital along the axis of Vzz holds 1.03 electrons, and the two across it 1.04 each on average. These counts move charge from anions to cations, so they compare only between sites with like neighbours, and to about 0.03 electron. In our tests an imbalance of under 0.2 electron followed the gradient poorly.", "The gradient at Pd1, Pd2, Pd3, Pd4 and Pd5 is what is left of large parts that cancel. In our repeats of gradients over 0.3 × 10²¹ V/m² that passed our other checks, our DFT code's and VASP's sizes differed by over a quarter at 3 of 36 sites of Pd and 12 of 55 of Pt.", "At Sc1, Sc2, Pd1, Pd2, Pd3, Pd4 and Pd5, a coarser mesh of k-points may change the gradient by up to a quarter, or by 0.04 × 10²¹ V/m² where it is small."]}, "run_times": {"this_property": ["Our DFT code, r²SCAN single point with electric field gradients (16 atoms, 726 k-points): 25 s on 16 vCPUs (AMD EPYC).", "Our DFT code, r²SCAN single point with electric field gradients (16 atoms, 392 k-points): 44 s on 4 vCPUs (Intel Xeon).", "Our DFT code, r²SCAN single point (16 atoms, 864 k-points): 44 s on 16 vCPUs (AMD EPYC).", "Together these used 21 vCPU-minutes."]}}